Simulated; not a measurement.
{"formula": "BaTiS3", "space_group": "Cmc2_1", "property": "relaxed structure and formation energy", "method": {"name": "r²SCAN", "program": "dft", "known_error": "On compounds other than oxides and halides in our tests, it missed measured formation enthalpies by 0.06 eV per atom and volumes by 1.6% on average. Its competing phases and elements may have used any of our builds. Put on one zero, their energies agreed within 0.13 meV per atom in nine of ten, but about one magnetic run in fifty ended in another state."}, "notes": ["DFT took every step of the relaxation. No distortion of lower symmetry was looked for, except any that an order of spins or orbitals brings, so the crystal may be unstable against one.", "The hull is built from a list of measured and predicted phases of these elements, in the same method. Most of those were relaxed by a learned potential and then loosely by DFT, which in a few left the potential's cell as it was.", "In our tests the cohesive energies of 22 transition metals missed by 0.4 eV per atom on average, and a compound carries its elements' errors in proportion.", "A label such as S1 counts that element's sites, in the structure's order.", "The formation energy is relative to bcc Ba, ω-Ti (lower in r²SCAN than its usual form) and orthorhombic S₈."], "caution": "Some of these results are doubtful; see the notes after them.", "structure": {"cell": {"a": 6.798, "b": 11.794, "c": 5.836}, "sites": [["Ba", "4a", 0, 0.1655, 0], ["Ti", "4a", 0, 0.4772, 0.2654], ["S", "4a", 0, 0.328, 0.5052], ["S", "8b", 0.2444, 0.4211, 0.9911]], "relaxed_in": "r²SCAN", "before_relaxation": {"source": "a calculated one from the Open Quantum Materials Database", "space_group": "Cmc2_1", "cell": {"a": 6.81, "b": 11.788, "c": 5.805}, "sites": [["Ba", "4a", 0, 0.1636, 0], ["Ti", "4a", 0, 0.4759, 0.2574], ["S", "4a", 0, 0.3298, 0.5122], ["S", "8b", 0.2453, 0.4181, 0.991]]}}, "values": {"formation_energy_eV_per_atom": -1.948, "energy_above_hull_meV_per_atom": 0, "cohesive_energy_eV_per_atom": 5.06, "band_gap_eV": 0.23, "gap_is_direct": true, "least_direct_gap_eV": 0.23, "density_g_per_cm3": 3.99, "volume_Å3_per_atom": 23.4, "magnetic_order": "none", "dimensions_of_bonding": 3, "is_polar": true, "nearest_neighbours_Å": {"Ti–S": 2.25, "Ba–S": 3.37}, "neighbours": {"Ba": "12 S at 3.37 to 3.59 Å [BaS₁₂ anticuboctahedron]", "Ti": "6 S (5 at 2.25 to 2.44 and 1 at 2.75 Å) and 2 Ti at 2.97 Å [TiS₆ octahedron, uneven bonds, angles 82 to 102°]", "S1": "2 Ti at 2.25 and 2.75 Å (72° apart) and 4 Ba (2 at 3.40, 1 at 3.47 and 1 at 3.52 Å)", "S2": "2 Ti at 2.40 and 2.44 Å (76° apart) and 4 Ba at 3.37 to 3.59 Å"}, "shortest_distances_of_other_pairs_Å": {"Ba–Ti": 3.99}, "lowest_mixture_of_other_formulas": [{"formula": "Ba2TiS4", "space_group": "Pnma", "share_of_atoms": 0.7, "formation_energy_eV_per_atom": -2.123, "structure_is_from": "the Materials Project"}, {"formula": "TiS2", "space_group": "P-3m1", "share_of_atoms": 0.3, "formation_energy_eV_per_atom": -1.498, "structure_is_from": "the Materials Project"}], "energy_above_that_mixture_meV_per_atom": -12}, "measured": ["Measured on BaTiS3 (hexagonal room-temperature phase, P63cm): band gap 0.3 eV (300 K, scanning tunnelling spectroscopy).", "Measured on BaTiS3 (hexagonal, P63cm): band gap 0.3 eV (approximate value).", "Measured on BaTiS3 (quasi-1D hexagonal, P63cm): band gap 0.28 eV (optical absorption).", "Measured on BaTiS3 (quasi-1D hexagonal, P63cm): band gap 0.35 eV (polarised infrared transmission).", "Measured on BaTiS3 (P63/mmc): volume 22.92 Å³/atom (diffraction)."], "notes_on_the_results": {"notes": ["With a gap as narrow as this crystal's, r²SCAN can put the wrong valley lowest, as it does in Ge.", "In a separate calculation of its elastic constants at 0 K, a strain lowered the structure's energy, so it came out mechanically unstable. These values are for it undistorted.", "Through its 12 S, Ba shares faces with 8 Ba and 6 Ti, and corners with 6 Ba and 6 Ti. Through its 6 S, Ti shares faces with 6 Ba and 2 Ti, and corners with 6 Ba.", "Another structure of this formula, one from Alexandria in space group Cc, lies 3 meV per atom below the crystal, which counts as a tie, and has nearly the same volume.", "Another structure of this formula, one from the Materials Project in space group P6_3/mmc, lies 10 meV per atom above the crystal.", "No lower state came from starting with parallel or opposed spins.", "The band gap is direct, at Γ.", "In r²SCAN, a gap as narrow as this crystal's is often half the real one, or less."]}, "run_times": {"relaxation_and_ground_state": ["The learned potential PET-MAD, first guess at the structure, which DFT may not use (10 atoms): 13 s on 4 vCPUs (AMD EPYC).", "r²SCAN single point, 13 runs (10 atoms): from 7 s (75 k-points, light settings) to 25 s (256 k-points) on 4 vCPUs (AMD EPYC), summing to 3.1 min.", "r²SCAN relaxation, 3 runs (10 atoms): from 16 s (96 k-points, 2 steps) to 38 s (96 k-points, 8 steps) on 4 vCPUs (AMD EPYC), summing to 73 s.", "r²SCAN single point with band energies (10 atoms, 96 k-points, bands at 114 k-points): 10 s on 16 vCPUs (AMD EPYC).", "r²SCAN single point with band energies (10 atoms, 96 k-points, bands at 4 k-points): 11 s on 4 vCPUs (AMD EPYC).", "Together these used 22 vCPU-minutes."]}}